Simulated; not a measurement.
{"formula": "LaVI5O16", "space_group": "P2_1/c", "property": "relaxed structure and ground state", "method": {"name": "MS2", "program": "VASP 6.6.1", "in_general": "The crystal is relaxed with density functional theory in VASP, a plane-wave PAW code, using MS2, a meta-GGA functional, with spin. DFT starts from a learned potential's guess (PET-MAD or PET-OMat) where that lies near the starting structure, and from the starting structure too where the guess goes far. A few collinear magnetic orders are tried wherever a moment survives, and the relaxation keeps the starting symmetry unless such an order lowers it. All this is at 0 K, for perfectly ordered crystals, without zero-point energy, spin–orbit coupling, a Hubbard U or long-range dispersion forces. VASP gives the energies, forces and stresses, and our own optimiser moves the atoms and the cell, with the stress corrected for the finite cutoff. In our tests, runs on one structure settled in states up to 0.17 eV per atom apart, and volumes were up to 8% too small."}, "caution": "Some of these results are doubtful; see the notes after them.", "structure": {"cell": {"a": 7.46, "b": 18.042, "c": 12.647, "beta": 124.08}, "sites": [["La", "4e", 0.0121, 0.2345, 0.2579], ["V", "4e", 0.4953, 0.5014, 0.7679], ["I", "4e", 0.0242, 0.5054, 0.2441], ["I", "4e", 0.1262, 0.6305, 0.5522], ["I", "4e", 0.318, 0.3244, 0.0987], ["I", "4e", 0.3449, 0.6631, 0.068], ["I", "4e", 0.4638, 0.1236, 0.0658], ["O", "4e", -0.0066, 0.0944, 0.1973], ["O", "4e", 0.0494, 0.1756, 0.4509], ["O", "4e", 0.1041, 0.0538, 0.8783], ["O", "4e", 0.1768, 0.6594, 0.8961], ["O", "4e", 0.2061, 0.6992, 0.4799], ["O", "4e", 0.2161, 0.6823, 0.6954], ["O", "4e", 0.254, 0.1952, 0.9804], ["O", "4e", 0.2672, 0.221, 0.7068], ["O", "4e", 0.2897, 0.0779, 0.6293], ["O", "4e", 0.3124, 0.5235, 0.2985], ["O", "4e", 0.3196, 0.563, 0.0846], ["O", "4e", 0.3048, 0.5147, 0.7941], ["O", "4e", 0.3497, 0.0883, 0.1525], ["O", "4e", 0.3458, 0.6862, 0.31], ["O", "4e", 0.3627, 0.571, 0.6136], ["O", "4e", 0.3915, 0.1672, 0.4089]], "relaxed_in": "MS2", "starting_structure": "a measured one from the Crystallography Open Database", "before_relaxation": {"space_group": "P2_1/c", "cell": {"a": 7.562, "b": 18.102, "c": 12.624, "beta": 124.26}, "sites": [["La", "4e", 0.0119, 0.2338, 0.2602], ["V", "4e", 0.4961, 0.5013, 0.7682], ["I", "4e", 0.0297, 0.5051, 0.2408], ["I", "4e", 0.1288, 0.6293, 0.5518], ["I", "4e", 0.3129, 0.3264, 0.1024], ["I", "4e", 0.3457, 0.6629, 0.0658], ["I", "4e", 0.4579, 0.1247, 0.0631], ["O", "4e", 0.0091, 0.0928, 0.2105], ["O", "4e", 0.0487, 0.1763, 0.4525], ["O", "4e", 0.0943, 0.0515, 0.8741], ["O", "4e", 0.1725, 0.6612, 0.8931], ["O", "4e", 0.2021, 0.6964, 0.4763], ["O", "4e", 0.2177, 0.6822, 0.6935], ["O", "4e", 0.25, 0.1943, 0.9741], ["O", "4e", 0.267, 0.2214, 0.7094], ["O", "4e", 0.2819, 0.0786, 0.6346], ["O", "4e", 0.3116, 0.5223, 0.3], ["O", "4e", 0.318, 0.5646, 0.0859], ["O", "4e", 0.3306, 0.5186, 0.8061], ["O", "4e", 0.3479, 0.0881, 0.1507], ["O", "4e", 0.3518, 0.6863, 0.3128], ["O", "4e", 0.359, 0.57, 0.6107], ["O", "4e", 0.3959, 0.1667, 0.412]]}}, "values": {"volume_Å3_per_atom": 15.32, "density_g_per_cm3": 5.09, "formation_energy_eV_per_atom": -1.05, "band_gap_eV": 1.84, "least_direct_gap_eV": 1.86, "magnetic_order": "ferromagnetic", "net_spin_moment_μB_per_formula_unit": 1.0, "largest_atomic_spin_moment_μB": 0.7}, "measured": ["The calculation began from the structure of COD 7026263 (Sun et al., Dalton Transactions, 2010, doi:10.1039/c0dt00305k)."], "notes_on_the_results": {"notes": ["Relaxed LaVI₅O₁₆: space group P2_1/c, 92 atoms in the primitive cell, 15.32 Å³ per atom, 5.09 g/cm³", "Neighbours: La has 9 O at 2.46 to 2.66 Å. V has 6 O (1 at 1.65 and 5 at 1.96 to 2.08 Å) [VO₆ octahedron, uneven bonds, angles 76 to 104°]. I1 has 4 O (2 at 1.80, 1 at 1.88 and 1 at 2.25 Å). I2, I3 and I4 have 3 O at 1.80 to 1.84 Å [IO₃ trigonal pyramid]. I5 has 4 O (1 at 1.81, 2 at 1.84 and 1 at 2.41 Å) [IO₃ trigonal pyramid]. O1, O2, O4, O5, O6, O7, O8, O14 and O16 have 1 I at 1.80 to 1.84 Å and 1 La at 2.46 to 2.66 Å. O3 has 1 I at 1.80 Å. O9, O11, O13 and O15 have 1 I at 1.83 to 1.84 Å and 1 V at 1.96 to 2.05 Å (I–O–V 118 to 132°). O10 has 2 I at 1.88 and 2.41 Å and 1 V at 2.08 Å. O12 has 1 V at 1.65 Å and 1 I at 2.25 Å (V–O–I 153°).", "This relaxation began from a learned potential's guess, far from the starting structure, from which the calculation couldn't be completed.", "Formation energy: −1.050 eV per atom, from double hcp La (space group P6_3/mmc), bcc V (space group Im-3m), solid I₂ (space group Cmce) and O₂ molecules.", "Magnetism: undecided, since a doubled cell would be over our limit of 80 atoms, and so no order that alternates from cell to cell was tried. The results here are for the lowest order that was found without doubling the cell, which is ferromagnetic, with a net moment of 1.00 μB per formula unit (μ₀M = 0.033 T). There too, the lowest states are too close to rank with confidence. The moments within atomic spheres, whose radii are about 0.4 of each atom's shortest bond and so grow with it, are V 0.70, O12 −0.08 μB.", "This is the lowest state found from four collinear starts. On the structure relaxed from parallel spins, rougher runs with fewer k-points give the states these energies in meV per V, by the share of V–V pairs that are opposed: none at 5.83 Å and all at 9.03 Å, 0.0; parallel, 0; all at 5.83 Å and all at 9.03 Å, 0.0; no moments, +773. The gap depends on the order: in MS2 and on the same k-points, the other state, with opposed spins and no net moment, has a gap that is 0.06 eV wider. In the list, the state at +773 is a metal.", "Band gap (MS2): 1.84 eV, indirect, from the zone-boundary point k = (0.5, 0, −0.5) to a point near k = (0.5, 0, 0.01). At their nearest, the two edges' k-points lie 0.30 Å⁻¹ apart. Both edges belong to the majority spin. The least direct gap within one spin is 1.86 eV, at the zone-boundary point k = (0.5, 0, 0). Here k is in the reciprocal axes of the conventional cell."]}, "run_times": {"this_calculation": ["The learned potential PET-OMat, first guess at the structure, which DFT may not use (92 atoms): 17 s on 4 vCPUs (Intel Xeon).", "VASP, MS2 single point, 6 runs (92 atoms, 4 k-points, light settings): from 33 min to 86 min (spin-polarised) on 16 vCPUs, summing to 6.4 h.", "VASP, MS2 single point, 2 runs (92 atoms, 16 k-points, spin-polarised): 3.2 to 5.0 h each on 32 vCPUs.", "The learned potential PET-OMat, finite-difference Hessian to precondition DFT's relaxation, 2 runs (92 atoms): 33 to 40 s each on 4 vCPUs.", "VASP, MS2 relaxation (92 atoms, 4 k-points, spin-polarised, 5 steps): 3.3 h on 32 vCPUs (AMD EPYC).", "VASP, MS2 relaxation, unfinished (92 atoms, 4 k-points, spin-polarised): 1.7 h on 32 vCPUs (AMD EPYC).", "VASP, MS2 single point with band energies (92 atoms, 16 k-points, bands at 111 k-points, spin-polarised): 9.7 h on 32 vCPUs (Intel Xeon).", "Together these used 837 vCPU-hours."]}}